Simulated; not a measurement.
{"formula": "CuHg2TeO6", "space_group": "C2/m", "property": "orbital make-up of the electronic states", "method": {"name": "r²SCAN+U (U = 3 eV on Cu), with Löwdin's projections of the states", "program": "our DFT code", "known_error": "In our tests on eleven compounds of Cr to Ni, VASP's U, which acts on other orbitals than our DFT code's, gave the d states 1 to 9 points more of the valence edge, in one made the lowest empty state another band's, and moved the d states' centre up by up to 0.4 eV and the anion's p down by up to 0.6 in the five where those were compared, while another choice of orbitals often changes a share by 10 to 60% of itself."}, "notes": ["Our DFT code projects the states on free atoms' orbitals, made orthogonal by Löwdin's method, and our own script averages over energy, so counts and shares are approximate.", "A shell's centre is the mean energy of the middle 80% of its filled states, over all its element's atoms, and its marks are the means around their 10% and 90% points. Its count includes its share of the bonds, so a formally empty shell has one too.", "What a shell has below the lowest energy that is counted, as in the 2s bands of N, O and F, is left out, so its count can be short.", "Energies are from the valence-band top, and states are counted down to −12 eV, or −17 for Hg 5d and Te 5s. A shell may have gaps between its marks, so its centre is a mean and needn't be a level. Weight in a distant band can pull a mark far out, and the centre too.", "The U lowers the filled states of the shell that it acts on and raises the empty ones, so these figures depend on its size.", "The shares of the highest filled and the lowest empty state are means over any states that are degenerate with them. Those within 0.3 eV can differ, since a flatter band nearby can outweigh that state.", "These states are calculated without spin–orbit coupling, which would split Hg 5d and Te 5p.", "The remaining notes are on the crystal's structure and ground state.", "In our tests on ten oxides and oxychlorides of divalent Cu, the gap in r²SCAN with a U missed measured ones by 0.4 eV on average, and was from 1.0 too narrow to 0.4 too wide.", "r²SCAN+U can choose the wrong magnetic order, or give one to a crystal that really has none."], "caution": "Some of these results are doubtful; see the notes after them.", "values": {"filled_shells": {"Cu 3d": {"electrons_per_atom": 9.2, "centre_eV": -3.62, "lower_mark_eV": -5.7, "upper_mark_eV": -1.8}, "Hg 5d": {"electrons_per_atom": 9.9, "centre_eV": -4.98, "lower_mark_eV": -6.1, "upper_mark_eV": -2.5}, "Te 5s": {"electrons_per_atom": 0.7, "centre_eV": -10.05, "lower_mark_eV": -10.4, "upper_mark_eV": -7.1}, "Te 5p": {"electrons_per_atom": 1.3, "centre_eV": -5.77, "lower_mark_eV": -7.1, "upper_mark_eV": -2.7}, "O 2p": {"electrons_per_atom": 5.1, "centre_eV": -2.91, "lower_mark_eV": -6.5, "upper_mark_eV": -0.7}}, "shares_within_0.3_eV_of_the_valence_band_top_percent": {"O 2p": 84, "Hg 5d": 10, "Cu 3d": 4, "the rest": 2}, "shares_within_0.3_eV_of_the_conduction_band_bottom_percent": {"O 2p": 22, "Te 5s": 9, "Hg 5d": 2, "Cu 3d": 1, "the rest": 66}, "shares_of_the_highest_filled_state_percent": {"O 2p": 87, "Hg 5d": 11, "Cu 3d": 2, "the rest": 1}, "shares_of_the_lowest_empty_state_percent": {"O 2p": 17, "Te 5s": 10, "Hg 5d": 2, "Cu 3d": 1, "the rest": 70}}, "structure": {"cell": {"a": 10.201, "b": 5.404, "c": 5.207, "beta": 120.4}, "sites": [["Cu", "2a", 0, 0, 0], ["Hg", "4i", 0.2413, 0, 0.7196], ["Te", "2d", 0, 0.5, 0.5], ["O", "4i", 0.295, 0, 0.1754], ["O", "8j", 0.0666, 0.2482, 0.3197]], "relaxed_in": "r²SCAN+U (U = 3 eV on Cu)", "starting_structure": "a calculated one from the Alexandria database"}, "ground_state": {"method": "r²SCAN+U", "program": "our DFT code", "energy_above_hull_meV_per_atom": 50, "magnetic_order": "antiferromagnetic"}, "notes_on_the_results": {"notes": ["The rest of the states lies in shells that aren't named, such as most elements' outer s, or in no orbital, as between the atoms. At the conduction-band bottom it is so large that the named shells are a poor description. Most metals' empty p shells aren't projected on, so their neighbours' counts and shares take in part of that weight.", "The remaining notes are on the crystal's structure and ground state.", "The electrons with a U may settle in several states, and this is the lowest that a search found in this cell."]}, "run_times": {"this_property": ["Our DFT code, r²SCAN+U single point with density of states (20 atoms, 100 k-points, 800-point k-mesh for the density of states, spin-polarised): 7.9 min on 16 vCPUs (Intel Xeon)."]}}